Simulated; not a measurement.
{"formula": "Al2Se2BrCl", "space_group": "Cm", "property": "refractive index and optical absorption", "method": {"name": "r²SCAN+rVV10 by independent particles, moved to HSE06's gap, without excitons, local fields, phonons or spin–orbit coupling", "program": "dft", "known_error": "In our tests on 54 crystals with direct gaps over 1.2 eV, it missed the refractive index measured below the gap by 3% on average, while Abbe numbers were about a quarter too high, and absorption near the edge was often only half the measured."}, "notes": ["Local fields would lower the index and the absorption most for light polarised perpendicular to its chains.", "The remaining notes are on the crystal's structure and ground state.", "The gap in r²SCAN+rVV10 is typically 20 to 30% too narrow, by our tests."], "caution": "Some of these results are doubtful; see the notes after them.", "values": {"refractive_index_at_long_wavelengths": 2.02, "electronic_permittivity": 4.08, "refractive_index_at_589_nm": 2.08, "refractive_index_at_589_nm_by_polarisation": {"at 46° from c": 2.04, "at 18° from a": 2.08, "along b": 2.12}, "birefringence_at_long_wavelengths": 0.07, "birefringence_at_589_nm": 0.083, "abbe_number": 25, "onset_of_direct_absorption_at_1_per_μm_eV": 4.61, "onset_above_band_gap_eV": 0.5, "onset_of_direct_absorption_at_10_per_μm_eV": 5.25, "direct_absorption_at_589_nm_per_μm": 0, "efficiency_of_an_ideal_solar_cell_0.5_μm_thick_by_direct_absorption_percent": 0.0}, "structure": {"cell": {"a": 14.298, "b": 3.799, "c": 6.752, "beta": 117.53}, "sites": [["Al", "2a", 0, 0, 0], ["Al", "2a", 0.3521, 0, 0.1012], ["Se", "2a", 0.544, 0, 0.2509], ["Se", "2a", 0.8072, 0, 0.8506], ["Br", "2a", 0.2935, 0, 0.3591], ["Cl", "2a", 0.0571, 0, 0.7634]], "relaxed_in": "r²SCAN+rVV10", "starting_structure": "a calculated one from the Open Quantum Materials Database"}, "ground_state": {"method": "r²SCAN+rVV10", "program": "dft", "energy_above_hull_meV_per_atom": 9, "magnetic_order": "none"}, "notes_on_the_results": {"notes": ["Every transition is moved up by 0.45 eV, which makes the least direct gap 4.14 eV, as in HSE06. The band gap in HSE06 is 4.11 eV, and without phonons nothing is absorbed between the two.", "The transition across r²SCAN+rVV10's least direct gap, at Γ, is weak: its Kane energy 2|p|²/m is 0.29 eV, as a mean over polarisations. That is summed over the 2 transitions within about 0.03 eV of the lowest. The first transition at that point whose mean Kane energy is 1 eV or more lies 0.49 eV higher.", "Direct absorption that is under 1 per μm, but can still matter in a thick piece, begins at the least direct gap of 4.14 eV.", "Some polarisation reaches 1 per μm at 4.24 eV, and at 4.68 eV all of them do, a spread of 0.44 eV. The first polarisation lies along b and the last at 26° from a, 90° apart.", "Up to 11 eV, the mean ε₂, smoothed by 0.1 eV, has peaks of 6.8 at 6.3 eV and 8.2 at 8.4 eV.", "Spin–orbit coupling, which is left out, narrows the least direct gap by 0.12 eV, and may move the onsets by as much.", "The onsets share the error of HSE06's gap. In our tests on crystals other than halides to which it gave 4 to 6 eV, HSE06 missed 14 measured band gaps by 0.4 eV on average, nearly always too narrow, and 28 edges of absorption by as much, either way."]}, "run_times": {"this_property": ["HSE06 single point with band energies (6 atoms, 36 k-points, bands at 6 k-points): 8 s on 16 vCPUs (AMD EPYC).", "r²SCAN+rVV10 single point with independent-particle optics (6 atoms, 108 k-points, 56 bands, k·p interpolation between the k-points): 70 s on 4 vCPUs (Intel Xeon).", "r²SCAN+rVV10 single point with independent-particle optics (6 atoms, 108 k-points, 1 k-point for the optics, 15 empty bands): 46 s on 4 vCPUs (Intel Xeon).", "Together these used 9.9 vCPU-minutes."]}}